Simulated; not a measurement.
{"formula": "FrBiCl14", "space_group": "P1", "property": "spin–orbit splittings at the band edges", "method": {"name": "r²SCAN with spin–orbit coupling", "program": "dft", "known_error": "In our tests on 11 semiconductors with no atom heavier than tellurium, r²SCAN's split-off energies were typically 5% under the measured ones (in Carrier and Wei, arXiv:cond-mat/0403409), while its gaps are usually too narrow, and its spin splittings have had only one test against measurement (Sakano et al., arXiv:1205.3005)."}, "notes": ["The bands, and so the gap, were made self-consistent with spin–orbit coupling, with no atom moved.", "Coordinates of k are in the reciprocal axes of the conventional cell.", "The remaining notes are on the crystal's structure and ground state.", "Nearly all the compounds of Fr from which the hull is built are copies of like elements' compounds, so a missing competing phase is likelier than usual.", "DFT overbinds the Cl₃⁻ ion. In our test of the free ion, Cl⁻ and Cl₂ bind by 1.07 eV in CCSD(T), but by 1.50 in r²SCAN and 1.29 in HSE06. So a crystal that holds it can seem more stable than it is, by about that difference for each ion. In our tests on three salts of Br₃⁻ and I₃⁻, which are measured from the solid halogens, r²SCAN and HSE06 differed by under 0.1 eV, against 0.6 to 0.7 for those of F₃⁻.", "The gap of a halide in r²SCAN+rVV10 is typically 25 to 35% too narrow, by our tests."], "caution": "The crystal's structure or ground state is in some doubt; see the notes after the results.", "values": {"r²SCAN_gap_without_the_coupling_eV": 2.56, "r²SCAN_gap_with_the_coupling_eV": 2.49, "valence_top_at": "near k = (0, 0.5, −0.04)", "conduction_bottom_at": "near k = (0.07, 0.06, −0.45)", "valence_spin_splitting_meV": 4, "valence_spin_splitting_coefficient_α_eV_Å": 0.09, "conduction_spin_splitting_meV": 34, "conduction_spin_splitting_coefficient_α_eV_Å": 0.21}, "structure": {"cell": {"a": 7.265, "b": 8.389, "c": 9.569, "alpha": 107.05, "beta": 100.92, "gamma": 94.42}, "sites": [["Fr", "1a", 0, 0, 0], ["Bi", "1a", 0.486, 0.3808, 0.8188], ["Cl", "1a", -0.0403, 0.4449, 0.1745], ["Cl", "1a", 0.0772, 0.3501, 0.343], ["Cl", "1a", 0.1172, 0.3005, 0.6768], ["Cl", "1a", 0.1923, 0.7766, 0.2907], ["Cl", "1a", 0.3345, 0.0122, 0.3534], ["Cl", "1a", 0.3568, 0.7128, 0.9727], ["Cl", "1a", 0.4135, 0.3396, 0.0492], ["Cl", "1a", 0.4598, 0.8798, 0.8706], ["Cl", "1a", 0.4932, 0.3895, 0.4647], ["Cl", "1a", 0.5978, 0.0874, 0.7478], ["Cl", "1a", 0.7596, 0.3546, 0.5608], ["Cl", "1a", 0.8208, 0.5707, 0.9604], ["Cl", "1a", 0.9505, 0.7143, 0.6079], ["Cl", "1a", 1.0305, 0.9613, 0.6275]], "relaxed_in": "r²SCAN+rVV10", "starting_structure": "a guess, made by putting other elements into another crystal's structure, with its cell estimated from like compounds, by learned potentials and a fit to DFT's volumes"}, "ground_state": {"method": "r²SCAN+rVV10", "program": "dft", "energy_above_hull_meV_per_atom": 69, "magnetic_order": "none"}, "notes_on_the_results": {"notes": ["Without the coupling, neither edge is a threefold level that lies clear of the other bands, so no split-off energy is given.", "Spins at the valence edge: the band's two branches lie 4.0 meV apart. The edge lies 0.029 Å⁻¹ from the zone-boundary point k = (0, 0.5, 0), where time reversal makes them meet, and 1.0 meV higher than the band there. Near that point they part by 2αk, with a linear coefficient α of 0.09 eV Å roughly along [3 1 2], under 0.05 roughly along [1 −3 −1], and next to nothing at right angles to both. The spins mix Rashba's pattern with Dresselhaus's. Their component along any one axis makes up at most 85% of their squared length, with each direction of k weighted by its splitting squared. Rashba's pattern makes up 80% of the spins' squared length, with the same weights.", "Spins at the conduction edge: the band's two branches lie 34 meV apart. The edge lies 0.105 Å⁻¹ from the zone-boundary point k = (0, 0, 0.5), where time reversal makes them meet, and 11 meV lower than the band there. Near that point they part by 2αk, with a linear coefficient α of 0.21 eV Å roughly along [3 2 1], 0.09 roughly along [1 −1 1], and next to nothing at right angles to both. The spins mix Rashba's pattern with a radial one. Their component along any one axis makes up at most 88% of their squared length, with each direction of k weighted by its splitting squared. But the spin–orbit field that splits the branches keeps less to one axis than the spins do, since they follow it more fully along some axes than along others. The field's share, which is the largest α² over the sum of α² along α's three principal axes, is 83%, and counts as the overall share. Rashba's pattern makes up 35% of the spins' squared length, with the same weights.", "The remaining notes are on the crystal's structure and ground state.", "The crystal's relaxation moved far from the starting structure."]}, "run_times": {"this_property": ["r²SCAN single point (16 atoms, 24 k-points): 37 s on 4 vCPUs (Intel Xeon).", "r²SCAN single point (16 atoms, 80 k-points): 19 s on 16 vCPUs (AMD EPYC).", "r²SCAN single point with band energies, 3 runs (16 atoms, 24 k-points): from 28 s (bands at 107 k-points) to 52 s (bands at 15 k-points) on 16 vCPUs, summing to 2.2 min.", "r²SCAN+SOC single point with band energies (16 atoms, 24 k-points, with a search for the band edges over many further k-points): 23 min on 32 vCPUs (Intel Xeon).", "Together these used 13 vCPU-hours."]}}